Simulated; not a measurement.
{"formula": "HfNiRuAl", "space_group": "F-43m", "property": "optical response and colour of a metal", "method": {"name": "r²SCAN", "program": "dft", "known_error": "In our tests on 21 metals, its reflectance near 633 nm missed the measured one by 4 percentage points in the median, but by 19 to 28 in copper, TiN and AuAl₂, and in an earlier test by 38 in VN."}, "notes": ["The spectrum is that of independent particles, without local fields or spin–orbit coupling. The free electrons' damping isn't calculated, but taken as 0.1 eV. The transitions between bands are smeared by 0.1 eV, and their lifetimes, which would smooth peaks and dips, are left out.", "A reflectance is a flat surface's at normal incidence, and the colour is that of its mirror reflection in daylight. They and ε are means over polarisations. The film is free-standing and has that mean ε, and the sunlight is AM1.5G. The sphere is far smaller than the wavelength, and a value for a range is a mean over photon energy. The dip is the lowest clear local minimum from 390 to 750 nm, and its place is only rough.", "These are the figures of the magnetic order that is given, and can change much with that order. The plasma energy and colour can be far off if the moments are false.", "The lowest plasmon is taken as the first energy at which ε₁ rises through zero with an ε₂ under 2, or under 5 if that zero is sharp. The strongest peak of energy loss can lie far higher. Over 8 eV ε₁ often grazes zero, so the plasmon can be many eV wide, and another zero could have counted. Its energy hasn't been tested against measurement."], "caution": "The crystal's structure or ground state is in some doubt; see the notes after the results.", "structure": {"cell": {"a": 6.156}, "sites": [["Hf", "4a", 0, 0, 0], ["Ni", "4c", 0.25, 0.25, 0.25], ["Ru", "4d", 0.75, 0.75, 0.75], ["Al", "4b", 0.5, 0.5, 0.5]], "relaxed_in": "r²SCAN", "starting_structure": "a calculated one from the Alexandria database"}, "values": {"unscreened_plasma_energy_of_free_electrons_eV": 4.36, "lowest_plasmon_eV": 16.0, "interband_onset_eV": null, "reflectance_percent": {"450 nm": 43, "550 nm": 41, "633 nm": 43, "650 nm": 43}, "permittivity_at_633_nm": {"ε1": 5.2, "ε2": 14}, "dip_in_reflectance": {"wavelength_nm": 550, "reflectance_percent": 41}, "interband_ε2": {"0.5 eV": 33, "0.75 eV": 39, "1 eV": 20, "1.25 eV": 18, "1.5 eV": 18, "2 eV": 14, "3 eV": 17, "5 eV": 17}, "colour_CIELAB": {"L*": 71, "a*": 2, "b*": -1, "C*": 2}, "sunlight_absorbed_by_an_opaque_piece_percent": 50, "daylight_through_a_10_nm_film_percent": 32, "absorption_of_a_small_sphere_in_water_um2_per_um3": {"400 to 700 nm": 12, "700 to 1350 nm": 7.3}, "mean_interband_ε2_from_800_to_2500_nm": 26}, "ground_state": {"method": "r²SCAN", "program": "dft", "energy_above_hull_meV_per_atom": 83, "magnetic_order": "ferromagnetic"}, "notes_on_the_results": {"notes": ["The mean ε₁ first rises through zero at 1.19 eV, but with an ε₂ of 19 that is too damped to count as a plasmon. The lowest zero that is sharp, or has little loss, is the plasmon at 16.00 eV.", "Up to 8 eV, the mean ε₂ of the transitions between bands has local peaks of 39 at 0.7 eV, 17 at 3.0 eV and 18 at 4.5 eV. It is already over 1 at 0.3 eV, the lowest energy that is looked at, so no onset is given. A clear window, in which it stays under 1 just above the plasmon, is looked for only where the plasmon lies under 5 eV.", "Between 0.5 and 5 eV, a small sphere of it in water absorbs with its most prominent peak at 3.32 eV, where its cross-section for each volume is 29 μm² per μm³ and ε is 1.3 + 10i. The sphere's plasmon needs ε₁ near −3.5 and a small ε₂.", "The remaining notes are on the crystal's structure and ground state.", "DFT often gives a metal weak moments that the real one lacks, so this one's may not be real."]}, "run_times": {"this_property": ["r²SCAN single point with independent-particle optics (4 atoms, 15×15×15 k-mesh, 67 bands, k·p interpolation between the k-points, spin-polarised): 82 s on 4 vCPUs (AMD EPYC)."]}}